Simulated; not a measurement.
{"formula": "La2ScSi2", "space_group": "P4/mbm", "property": "magnetic ground state among collinear orders", "method": {"name": "r²SCAN", "program": "dft", "known_error": "On metals with no moment on V to Ni or in an f shell in our tests, it told rightly whether a magnet has a net moment or is an antiferromagnet in 4 of 7, gave moments to 7 of 18 that have no magnetic order, and made weak magnets' moments several times too large. Its competing phases and elements may have used any of our builds. Put on one zero, their energies agreed within 0.13 meV per atom in nine of ten, but about one magnetic run in fifty ended in another state."}, "notes": ["The moments are spins alone, and a site's is that within a sphere whose radius is about 0.4 of its atom's shortest bond.", "The polarisation is averaged over about 0.1 eV."], "caution": "Some of these results are doubtful; see the notes after them.", "structure": {"cell": {"a": 7.491, "c": 4.561}, "sites": [["La", "4g", 0.1776, 0.6776, 0], ["Sc", "2b", 0, 0, 0.5], ["Si", "4h", 0.3833, 0.8833, 0.5]], "relaxed_in": "r²SCAN", "starting_structure": "a calculated one from the Materials Project"}, "values": {"magnetic_order": "ferromagnetic", "kind_of_order_is_decided_in_this_method": false, "net_moment_μB_per_formula_unit": 0.45, "magnetisation_T": 0.041, "site_moments_μB": {"La": 0.04, "Sc": 0.15}, "spin_polarisation_at_fermi_level_percent": 10, "list_of_orders": [{"order": "parallel spins", "energy_meV_per_magnetic_atom": 0}, {"order": "no moments", "energy_meV_per_magnetic_atom": 4.7}]}, "ground_state": {"method": "r²SCAN", "program": "dft", "energy_above_hull_meV_per_atom": 15}, "notes_on_the_results": {"notes": ["By their coarse meshes of k-points, the list's energies can be several meV off.", "The magnetic order is undecided, since the lowest states are too close to rank with confidence. One of them has no moments, and the values are for another. DFT often gives a metal weak moments that the real one lacks, so this one's may not be real.", "No state is clearly lower than this one, of those found from nine collinear starts. The list's distances and energies, per Sc, are from rougher runs with fewer k-points, on the structure relaxed from parallel spins. With the two compared states relaxed and with the full k-points, the best other state lies 3.2 meV per Sc higher. One rougher run, whose opposed spins are slight within the atomic spheres, ended 3.0 meV per Sc above parallel spins, and isn't counted among the other states."]}}